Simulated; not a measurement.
{"series": "Loss of L from PtL3 as a neutral molecule, in the gas", "what_changes": "the ligand L", "about": "These values are gathered from the members' own records, and the series may have further members that aren't given here. A pair of members is compared in the methods that have both. The methods disagree on it if two put it in opposite orders, each by more than any stated margin, and it's otherwise too close to tell if one is within that margin. Signs are counted likewise. A percentage is null where the mean size is within the margin. Agreement between methods doesn't show that they're right.", "quantities": [{"quantity": "the reaction's enthalpy at 298 K, in kJ/mol", "methods_and_checks": ["Single points, in Gaussian bases, on PBE0-D3(BJ) structures, with shared vibrational and spin–orbit terms. CCSD(T) is in a triple-zeta basis, with MP2's correction to quadruple zeta. A member may never have been made. The check that follows covers only the members that are marked as within it. On 25 measured binding enthalpies of neutral ligands (mostly CO on transition metals, and amines and ethers on group 13), ωB97M-V is off by a mean of 13 kJ/mol (12%), and misses the marks that were set beforehand."], "members": [{"member": "Pt(CO)3 (L = CO, carbonyl)", "ωB97M-V": 81.9, "PBE0-D3(BJ)": 99.9, "r²SCAN-D4": 110.9, "ωB97M(2)": 87.2, "CCSD(T)": 70.9}, {"member": "Pt(PF3)3 (L = PF3, trifluorophosphine)", "ωB97M-V": 128.5, "PBE0-D3(BJ)": 136.6, "r²SCAN-D4": 140.7, "ωB97M(2)": 131.9, "CCSD(T)": 117.1}, {"member": "Pt(PMe3)3 (L = PMe3, trimethylphosphine)", "ωB97M-V": 100.4, "PBE0-D3(BJ)": 107.6, "r²SCAN-D4": 104.0, "ωB97M(2)": 104.3, "CCSD(T)": 89.7}], "agreement": {"margin": 4.0, "all methods": {"on_each_member's_sign": {"agree": 3, "disagree": 0}, "on_each_pair's_order": {"agree": 2, "disagree": 1}}, "PBE0-D3(BJ) against ωB97M-V": {"on_each_member's_sign": {"agree": 3, "disagree": 0}, "on_each_pair's_order": {"agree": 3, "disagree": 0}, "mean_difference": 11.1, "mean_absolute_difference_as_percent_of_the_mean_size": 10.7, "mean_absolute_difference_in_changes_between_members_as_percent_of_their_mean_size": 23.2}, "r²SCAN-D4 against ωB97M-V": {"on_each_member's_sign": {"agree": 3, "disagree": 0}, "on_each_pair's_order": {"agree": 2, "disagree": 1}, "mean_difference": 14.9, "mean_absolute_difference_as_percent_of_the_mean_size": 14.4, "mean_absolute_difference_in_changes_between_members_as_percent_of_their_mean_size": 54.5}, "ωB97M(2) against ωB97M-V": {"on_each_member's_sign": {"agree": 3, "disagree": 0}, "on_each_pair's_order": {"agree": 3, "disagree": 0}, "mean_difference": 4.2, "mean_absolute_difference_as_percent_of_the_mean_size": 4.1, "mean_absolute_difference_in_changes_between_members_as_percent_of_their_mean_size": 4.1}, "CCSD(T) against ωB97M-V": {"on_each_member's_sign": {"agree": 3, "disagree": 0}, "on_each_pair's_order": {"agree": 3, "disagree": 0}, "mean_difference": -11.0, "mean_absolute_difference_as_percent_of_the_mean_size": 10.6, "mean_absolute_difference_in_changes_between_members_as_percent_of_their_mean_size": 1.5}}}, {"quantity": "the length of the bond that breaks, in Å", "methods_and_checks": ["Relaxed in PBE0-D3(BJ), in the DFT code. On 33 measured gas-phase bond lengths, PBE0-D3(BJ) is off by a mean of 0.009 Å (0.5%), and passes the marks that were set beforehand."], "members": [{"member": "Pt(CO)3 (L = CO, carbonyl)", "PBE0-D3(BJ)": 1.922}, {"member": "Pt(PF3)3 (L = PF3, trifluorophosphine)", "PBE0-D3(BJ)": 2.209}, {"member": "Pt(PMe3)3 (L = PMe3, trimethylphosphine)", "PBE0-D3(BJ)": 2.251}]}]}